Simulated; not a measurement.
{"formula": "CsHSi2O5", "space_group": "Pnma", "property": "band gap under pressure", "method": {"name": "r²SCAN, from cells of slightly less and more volume with the shape and atoms relaxed, at 0 K", "program": "dft", "known_error": "In our tests of r²SCAN on nine mostly stiff crystals without moments, the gap's dE/d ln V was on average 1.0 eV from the measured one and its dE/dP 7 meV per GPa, though a soft crystal's error per GPa can be many times that."}, "notes": ["The remaining notes are on the crystal's structure and ground state.", "The gap in r²SCAN is typically 20 to 30% too narrow, by our tests."], "values": {"gap_slope_with_pressure_meV_per_GPa": 117, "gap_slope_with_log_volume_eV": -3.43, "least_direct_gap_slope_with_log_volume_eV": -3.61, "hydrostatic_bulk_modulus_GPa": 29.2}, "structure": {"cell": {"a": 4.984, "b": 8.84, "c": 12.866}, "sites": [["Cs", "4c", 0.0721, 0.25, 0.4436], ["H", "4a", 0, 0, 0], ["Si", "8d", 0.027, 0.5701, 0.1818], ["O", "4c", 0.4508, 0.25, 0.6556], ["O", "8d", 0.1036, 0.027, 0.0822], ["O", "8d", 0.221, 0.532, 0.2808]], "relaxed_in": "r²SCAN", "starting_structure": "a calculated one from the Materials Project"}, "ground_state": {"method": "r²SCAN", "program": "dft", "energy_above_hull_meV_per_atom": 0, "band_gap_eV": 5.53, "magnetic_order": "none"}, "notes_on_the_results": {"notes": ["With 2% less and more volume (steps of 0.02 in ln V), and the shape and atoms relaxed, the pressure changes by +0.60 and −0.57 GPa, which is a bulk modulus of 29.2 GPa. Each 1% of volume changes a by 0.36%, b by 0.45% and c by 0.19%.", "The r²SCAN gap changes by +68 meV when squeezed and by −69 meV when stretched, so dE/d ln V is −3.43 eV and dE/dP is 117.3 meV per GPa.", "The least direct gap changes by +71 meV when squeezed and by −73 meV when stretched, so its dE/d ln V is −3.61 eV and its dE/dP is 123.7 meV per GPa."]}, "run_times": {"this_property": ["r²SCAN relaxation in a fixed cell, 8 runs (36 atoms, 72 k-points): from 19 s (5 steps) to 42 s (6 steps) on 16 vCPUs (AMD EPYC), summing to 3.9 min.", "r²SCAN single point with band energies, 3 runs (36 atoms, bands at 28 k-points): from 8 s (24 k-points) to 18 s (16 k-points) on 16 vCPUs (AMD EPYC), summing to 42 s.", "Together these used 73 vCPU-minutes."]}}